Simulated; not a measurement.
{"material": "amorphous Sb₂₉Ge₁₇Te₅₄", "family": "selector and phase-change alloys", "design": {"base": "Te", "second": "Sb", "second_percent": 29, "third": "Ge", "third_percent": 17, "fourth": null, "fourth_percent": 0}, "nominal_atomic_percent": {"Ge": 17.0, "Sb": 29.0, "Te": 54.0}, "method": "One cell of this glass, which learned potentials quenched from the melt and DFT then relaxed. One cell's values scatter about the glass's. The melts were cooled under a load, which was chosen to bring six trial glasses near their measured densities. So fast a quench leaves more disorder than a real glass has, and the composition may really crystallise or unmix. VASP then calculated the cells in r²SCAN+rVV10 at one k-point, without spin. A cell counts as relaxed if no force is over 0.15 eV/Å. A learned potential proposes how the ions follow a strain or a field, and directions in which it slides are pinned. That can leave one cell's modulus a fifth too high. The moduli are Voigt's averages, an upper bound. Neighbours are counted within 0.4 Å of the sum of their covalent radii but not across four-membered rings, and their means are over the atoms. The mean bond length averages each kind of bond's median. The formation energy is from the elements' crystals and molecules, whose runs had their own cutoff and k-meshes, with no correction. The electrons' responses are plain r²SCAN's. The spectrum is of independent electrons on a finer mesh, with the empty bands raised by HSE06's shift. Tauc's line is fitted where α is 100,000 to 400,000 per cm. The index is at 1550 nm, from that spectrum alone. The index leaves out the defects' absorption, below the Tauc gap or under 0.25 eV in r²SCAN. A nearly gapless cell's index can be a fifth from the others'.", "check_against_measurements": {"summary": "Against measurements on chalcogenide films and glasses, this method's mean error, and its root-mean-square error in a change, were: density 3% low and 4% (32 cases, and 1 with no value); Young's modulus 14% low and 20% (32 cases); index 7% high and 11% (18 cases); dielectric constant κ 4% high and 24% (8 cases, and 2 with no value); Tauc gap 22% low and 29% (27 cases). Over amorphous materials of all sorts, they were 1% high and 2% for 50 bond lengths, and 1% high and 13% for 53 coordination numbers. Between like materials the Tauc gap did no better than predicting no change. There were too few cases to judge dielectric constant κ. No formation energy or thermal conductivity was compared.", "properties": {"density": {"bar": "met", "least_change_taken_as_resolved": "10%"}, "Young's modulus": {"bar": "missed, with an error in a change of 20%, against a bar of 13% and 44% for predicting no change", "least_change_taken_as_resolved": "22%"}, "refractive index": {"bar": "missed, with an error in a change of 11%, against a bar of 3.5% and 22% for predicting no change", "least_change_taken_as_resolved": "13%"}, "mean bond length": {"bar": "missed, with an error in a change of 2.7% among films, against a bar of 2% and 22% for predicting no change", "least_change_taken_as_resolved": "4%"}, "mean coordination number": {"bar": "missed, with an error in a change of 13% (15% among films), against a bar of 10% and 69% for predicting no change", "least_change_taken_as_resolved": "17%"}}, "failed": {"Tauc gap, between like materials": "an error in a change of 29%, against a bar of 9% and 24% for predicting no change"}}, "atoms_in_the_cell": {"Ge": 17, "Sb": 30, "Te": 55}, "density_g_per_cm3": 5.732, "youngs_modulus_gpa": 22.44, "mean_coordination": 2.863, "mean_bond_length_angstrom": 2.846, "formation_energy_ev_per_atom": 0.028, "bulk_modulus_gpa": 18.941, "shear_modulus_gpa": 8.614, "failures": [], "structure_from_the_learned_potential": {"cubic_cell_side_angstrom": 14.939, "positions_angstrom": {"Ge": [[1.677, 4.23, 9.518], [5.901, 13.607, 14.389], [8.633, 12.96, 4.309], [13.517, 3.541, 7.243], [3.224, 13.82, 5.195], [4.807, 3.959, 1.335], [11.088, 13.761, 10.034], [0.826, 7.527, 11.818], [7.363, 8.109, 8.064], [12.657, 13.105, 2.992], [13.091, 11.032, 10.877], [2.918, 4.137, 13.083], [3.246, 1.07, 8.607], [4.566, 2.16, 5.079], [7.269, 0.719, 0.68], [11.988, 3.32, 2.916], [9.308, 3.986, 13.827]], "Sb": [[6.782, 5.61, 4.232], [14.597, 2.387, 0.07], [0.345, 2.5, 5.155], [8.789, 0.678, 4.283], [0.803, 7.111, 7.718], [0.829, 9.262, 4.142], [3.256, 8.439, 8.409], [10.127, 7.971, 2.991], [11.121, 0.311, 6.192], [5.844, 9.511, 14.436], [12.831, 13.705, 14.051], [3.96, 11.26, 11.282], [13.952, 3.354, 11.875], [10.956, 7.605, 7.109], [12.025, 6.677, 14.328], [14.796, 14.551, 10.062], [7.395, 9.66, 10.315], [9.302, 7.333, 11.156], [7.669, 7.319, 0.041], [9.726, 14.742, 1.601], [4.947, 12.61, 3.48], [14.74, 10.276, 0.214], [2.056, 6.986, 1.066], [14.263, 9.575, 7.612], [5.601, 4.8, 8.203], [14.072, 5.082, 9.494], [1.257, 12.634, 6.578], [2.158, 14.574, 13.838], [5.815, 2.371, 12.341], [9.445, 2.155, 9.889]], "Te": [[3.949, 4.79, 3.636], [2.408, 13.33, 9.35], [5.805, 0.388, 3.03], [7.364, 3.455, 1.44], [10.746, 11.939, 11.845], [3.05, 2.273, 0.297], [1.777, 2.14, 11.18], [12.696, 9.166, 5.34], [5.417, 11.537, 8.951], [11.91, 1.064, 11.147], [11.023, 12.191, 5.071], [8.507, 1.49, 12.762], [3.288, 8.938, 2.694], [0.973, 6.199, 5.084], [6.691, 11.768, 5.574], [13.086, 0.923, 4.194], [5.203, 8.603, 11.78], [14.578, 4.007, 2.394], [8.712, 5.91, 8.647], [14.891, 14.574, 1.008], [0.732, 0.71, 7.406], [14.092, 8.082, 1.838], [7.043, 3.385, 6.103], [4.547, 6.029, 14.7], [10.405, 5.545, 1.493], [8.34, 12.24, 1.835], [8.889, 14.514, 8.821], [13.538, 9.048, 12.862], [4.87, 14.642, 12.113], [0.289, 12.085, 3.566], [7.344, 11.576, 13.268], [9.093, 9.69, 6.91], [13.011, 12.846, 8.499], [2.974, 10.318, 6.116], [10.893, 3.092, 7.235], [5.541, 7.352, 6.232], [13.186, 5.563, 5.428], [11.331, 4.928, 12.022], [11.72, 2.272, 0.354], [2.239, 8.766, 13.793], [12.091, 11.474, 0.735], [6.231, 2.259, 9.534], [12.448, 8.665, 9.597], [2.286, 0.842, 3.7], [10.002, 8.692, 14.011], [4.978, 14.892, 6.836], [3.536, 12.623, 0.362], [0.399, 5.263, 13.618], [3.321, 5.935, 10.589], [7.43, 5.598, 12.373], [7.385, 8.615, 2.735], [3.053, 3.731, 7.233], [9.766, 5.995, 4.969], [0.098, 12.648, 12.492], [1.602, 9.887, 10.244]]}}, "structure_relaxed_by_dft": {"cubic_cell_side_angstrom": 15.109, "positions_angstrom": {"Ge": [[1.757, 4.304, 9.651], [6.049, 13.818, 14.466], [8.811, 13.162, 4.289], [13.687, 3.519, 7.482], [3.259, 13.976, 5.231], [4.852, 4.019, 1.334], [11.335, 13.898, 10.106], [0.771, 7.561, 11.984], [7.35, 8.187, 8.26], [12.878, 13.311, 3.005], [13.352, 11.088, 11.031], [2.897, 4.24, 13.208], [3.294, 1.18, 8.666], [4.662, 2.051, 4.98], [7.368, 0.852, 0.533], [12.342, 3.575, 3.119], [9.368, 4.068, 14.02]], "Sb": [[6.648, 5.66, 4.228], [14.621, 2.442, 0.141], [0.348, 2.486, 5.368], [9.037, 0.734, 4.173], [0.663, 7.159, 7.817], [0.815, 9.318, 4.139], [3.163, 8.463, 8.518], [10.153, 8.079, 3.061], [11.274, 0.269, 6.198], [5.958, 9.722, 14.556], [13.07, 13.875, 14.154], [3.845, 11.381, 11.285], [14.21, 3.381, 12.108], [10.959, 7.613, 7.16], [12.047, 6.743, 14.525], [15.065, 14.592, 10.149], [7.529, 9.764, 10.543], [9.388, 7.432, 11.263], [7.742, 7.494, 0.077], [9.794, 14.872, 1.444], [5.112, 12.797, 3.574], [14.884, 10.346, 0.124], [2.064, 7.044, 1.051], [14.31, 9.676, 7.59], [5.683, 4.753, 8.306], [14.298, 5.142, 9.692], [1.307, 12.652, 6.558], [2.234, 14.714, 14.02], [5.871, 2.349, 12.294], [9.704, 2.134, 9.843]], "Te": [[3.894, 4.82, 3.61], [2.511, 13.424, 9.396], [5.94, 0.379, 3.029], [7.401, 3.543, 1.682], [11.013, 12.118, 11.979], [3.174, 2.342, 0.194], [1.826, 2.218, 11.336], [12.695, 9.124, 5.368], [5.308, 11.542, 8.974], [12.109, 1.089, 11.1], [11.215, 12.437, 5.109], [8.514, 1.562, 12.94], [3.254, 9.001, 2.731], [0.824, 6.179, 5.161], [6.892, 12.109, 5.705], [13.232, 1.05, 4.245], [5.269, 8.756, 11.947], [15.012, 4.016, 2.549], [8.717, 5.971, 8.822], [15.084, 14.765, 0.982], [0.796, 0.617, 7.509], [14.308, 8.143, 1.815], [7.061, 3.457, 6.126], [4.611, 6.106, 14.88], [10.455, 5.649, 1.566], [8.426, 12.35, 1.857], [9.106, 14.622, 8.916], [13.628, 9.111, 12.999], [4.864, 14.784, 12.214], [0.257, 12.211, 3.68], [7.535, 11.741, 13.395], [9.129, 9.741, 7.084], [13.261, 12.946, 8.576], [2.984, 10.34, 6.123], [10.993, 3.151, 7.341], [5.523, 7.383, 6.44], [13.256, 5.496, 5.609], [11.479, 4.898, 12.308], [11.845, 2.386, 0.586], [2.223, 8.825, 13.936], [12.25, 11.708, 0.722], [6.339, 2.142, 9.523], [12.567, 8.847, 9.64], [2.254, 0.829, 3.765], [10.093, 8.824, 14.184], [4.966, 0.021, 6.879], [3.707, 12.823, 0.355], [0.361, 5.325, 13.844], [3.354, 6.073, 10.72], [7.571, 5.741, 12.593], [7.437, 8.795, 2.759], [3.041, 3.775, 7.356], [9.712, 6.115, 5.031], [0.22, 12.774, 12.689], [1.508, 9.932, 10.33]]}}, "run_times": ["melt and quench on a learned NEP in LAMMPS, and an anneal on PET-MAD-S 1.6, 6 runs (98 to 102 atoms): 837 to 1,395 s each on 4 vCPUs (AMD EPYC).", "r²SCAN+rVV10 relaxation in VASP, 6 runs (98 to 102 atoms): 565 to 3,253 s each on 16 vCPUs (AMD EPYC, Intel Xeon).", "r²SCAN response to a field in VASP, with no result, 3 runs: 112 to 162 s each on 16 vCPUs (AMD EPYC).", "r²SCAN+rVV10 elastic constants in VASP, 6 runs (98 to 102 atoms): 1,382 to 2,054 s each on 16 vCPUs (AMD EPYC, Intel Xeon).", "HSE06 levels in VASP, 4 runs (98 to 102 atoms): 149 to 273 s each on 16 vCPUs (AMD EPYC, Intel Xeon).", "r²SCAN optical spectrum in VASP, 4 runs (98 to 102 atoms): 439 to 691 s each on 16 vCPUs (AMD EPYC, Intel Xeon).", "r²SCAN response to a field in VASP (98 atoms): 8,065 s on 16 vCPUs (AMD EPYC).", "r²SCAN+rVV10 force constants in VASP (98 atoms): 618 s on 16 vCPUs (AMD EPYC)."]}